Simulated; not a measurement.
{"formula": "Nd3AgSiS7", "space_group": "P6_3", "property": "piezoelectric response", "method": {"name": "r²SCAN, from the Berry phases and stresses of strained cells, the Born charges and the vibrations at Γ, at 0 K", "program": "our DFT code", "known_error": "In our tests of r²SCAN on three crystals like wurtzite, d₃₃ was 2 to 20% from the measured one, and a soft crystal's coefficients, or those whose electrons' and atoms' parts largely cancel, can be much further off; none of those tests used our PAW files with 4f in the core."}, "notes": ["The coefficients are the independent ones of one domain, in Voigt's notation, with x along a and y in the plane of a and b. e is for a held strain, and d for a free crystal. Both change sign in the inverted crystal.", "The remaining notes are on the crystal's structure and ground state.", "Nd is calculated as trivalent, with its 4f electrons held in the core, so their moment and levels are left out. Its PAW file is pslibrary's, regenerated with an added f projector that was set by agreement with VASP.", "r²SCAN puts Cu's and Ag's filled d levels too high, so such a compound's gap is typically 0.6 to 1.1 eV too narrow, and can close."], "structure": {"cell": {"a": 10.33, "c": 5.756}, "sites": [["Ag", "2a", 0, 0, 0], ["Nd", "6c", 0.1228, 0.3598, 0.4626], ["Si", "2b", "1/3", "2/3", 0.8732], ["S", "2b", "1/3", "2/3", 0.2383], ["S", "6c", 0.09, 0.2673, 0.9762], ["S", "6c", 0.1163, 0.5915, 0.7289]], "relaxed_in": "r²SCAN", "starting_structure": "a calculated one from the Materials Project"}, "values": {"largest_longitudinal_e_C_per_m2": 0.56, "largest_longitudinal_d_pC_per_N": 8.5, "largest_shear_d_pC_per_N": 12.1, "size_of_hydrostatic_d_pC_per_N": 1.4, "largest_longitudinal_g_mV_m_per_N": 59.9, "largest_thickness_coupling_k2_percent": 1.9, "largest_shear_thickness_coupling_k2_percent": 3.1, "largest_clamped_film_e31f_C_per_m2": 0.58, "largest_harvesting_figure_GPa": 2.5, "e_C_per_m2": {"e14": 0.15, "e15": 0.26, "e31": 0.35, "e33": -0.56}, "d_pC_per_N": {"d14": 4.2, "d15": 7.3, "d31": 4.9, "d33": -8.5}, "elastic_constants_GPa": {"C11": 118, "C12": 40.7, "C13": 50.7, "C33": 125, "C44": 35.6}}, "ground_state": {"method": "r²SCAN", "program": "our DFT code", "energy_above_hull_meV_per_atom": 0, "magnetic_order_without_4f_moments": "none"}, "notes_on_the_results": {"notes": ["The longitudinal e is largest in size along c, at −0.56 C/m². Of that, −0.18 comes from the electrons with the atoms held, and −0.38 from the atoms' shifts, to which the vibration at 168 cm⁻¹ (72% S and 25% Nd, by kinetic energy) gives −0.29.", "A plate's most nearly longitudinal thickness vibration has a coupling k² of up to 1.9%, with the plate's normal along c. Along it, the static permittivity with the cell held is 15.1, and the stiffness against stretching is 125 GPa. A shear thickness vibration's k² is up to 3.1%, with the normal along any direction 29° from c. Its motion is along (x, y, z) = (0.81, 0.41, −0.42) if the normal lies between x and z, with an e of 0.39 C/m² in size and a stiffness at zero field of 35.7 GPa. The static permittivity along that normal is 15.0.", "In a film that its substrate holds in the plane, the transverse coefficient e₃₁,f, which is the charge on its faces for a stretch in the plane, is up to 0.58 C/m² in size, with the film's normal along c. With that normal, e₃₁,f is +0.58 C/m² for any stretch in the plane. Of the +0.58, +0.14 comes from the electrons with the atoms held, and +0.44 from the atoms' shifts, to which the vibration at 168 cm⁻¹ (72% S and 25% Nd, by kinetic energy) gives +0.28. The harvesting figure e₃₁,f²/ε is up to 2.5 GPa, with the normal along c, where the film's relative permittivity is 15.4.", "In size, the largest longitudinal d is 8.5 pC/N, along c. The largest voltage coefficient g of a plate with electrodes on its faces, which is d over the free crystal's permittivity, both along its normal, is 59.9 mV m/N, along c. The largest shear coefficient of any cut is 12.1 pC/N in size, with the field along any direction 32° from c, and the shear in a plane that contains the field. The hydrostatic coefficient, which is the polarisation that an equal pressure on all sides gives, is 1.4 pC/N in size. For a field along the polar axis, in whichever sense gives the larger result, the least of the three principal strain coefficients is −4.9 pC/N."]}, "run_times": {"this_property": ["Our DFT code, r²SCAN DFPT Γ-point phonons, permittivity and Born charges with their ground state (24 atoms, 45 k-points, 288-point k-mesh for the field's response in a reduced basis): 22 min on 16 vCPUs (AMD EPYC).", "Our DFT code, r²SCAN single point with Berry-phase polarisation, 3 runs (24 atoms, 45 k-points): 58 to 61 s each on 4 vCPUs (AMD EPYC), summing to 3.0 min.", "Our DFT code, r²SCAN single point with Berry-phase polarisation, 2 runs (24 atoms, 45 k-points): 24 to 31 s each on 16 vCPUs (AMD EPYC).", "Together these used 6.4 vCPU-hours."]}}